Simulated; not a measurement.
{"formula": "Sr2P2S6", "space_group": "P2_1/c", "property": "band gap under pressure", "method": {"name": "r²SCAN, from cells of slightly less and more volume with the shape and atoms relaxed, at 0 K", "program": "dft", "known_error": "In our tests of r²SCAN on nine mostly stiff crystals without moments, the gap's dE/d ln V was on average 1.0 eV from the measured one and its dE/dP 7 meV per GPa, though a soft crystal's error per GPa can be many times that."}, "notes": ["The remaining notes are on the crystal's structure and ground state.", "The gap in r²SCAN is typically 20 to 30% too narrow, by our tests."], "caution": "Some of these results are doubtful; see the notes after them.", "structure": {"cell": {"a": 6.718, "b": 7.63, "c": 11.441, "beta": 124.26}, "sites": [["Sr", "4e", 0.2092, 0.1133, 0.2493], ["P", "4e", 0.1285, 0.6071, 0.0655], ["S", "4e", 0.0894, 0.2024, 0.9415], ["S", "4e", 0.2794, 0.688, 0.9633], ["S", "4e", 0.3602, 0.5037, 0.2588]], "relaxed_in": "r²SCAN", "starting_structure": "a calculated one from the Materials Project"}, "values": {"gap_slope_with_pressure_meV_per_GPa": -11.8, "gap_slope_with_log_volume_eV": 0.37, "least_direct_gap_slope_with_log_volume_eV": 0.37, "hydrostatic_bulk_modulus_GPa": 31.8}, "ground_state": {"method": "r²SCAN", "program": "dft", "energy_above_hull_meV_per_atom": 0, "band_gap_eV": 3.56, "magnetic_order": "none"}, "notes_on_the_results": {"notes": ["With 2% less and more volume (steps of 0.02 in ln V), and the shape and atoms relaxed, the pressure changes by +0.67 and −0.60 GPa, which is a bulk modulus of 31.8 GPa. Each 1% of volume changes a by 0.44%, b by 0.34% and c by 0.27%, and the angles too.", "The r²SCAN gap changes by −8 meV when squeezed and by +7 meV when stretched, so dE/d ln V is 0.37 eV and dE/dP is −11.8 meV per GPa.", "The gap stays direct, so the least direct gap has nearly the same slope.", "A slope of under 1 eV in the volume is within the method's error, so even its sign is unsure."]}, "run_times": {"this_property": ["r²SCAN relaxation in a fixed cell, 7 runs (20 atoms, 90 k-points): from 10 s (1 step) to 99 s (5 steps) on 16 vCPUs, summing to 4.7 min.", "r²SCAN single point with band energies, 3 runs (20 atoms, 24 k-points): from 7 s (bands at 42 k-points) to 9 s (bands at 43 k-points) on 16 vCPUs (AMD EPYC), summing to 24 s.", "Together these used 82 vCPU-minutes."]}}